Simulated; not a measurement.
{"material": "MgNi2Sn", "space_group": "Fm-3m (225)", "method": "Plane-wave PAW DFT in our DFT code, on a perfect, fully ordered crystal, which may really be disordered, or stable only at another pressure or temperature. The main method, r²SCAN, relaxed it at 0 K within its space group, and searched its primitive cell for a lower electronic or magnetic state. Its Fermi surface is in r²SCAN, PBEsol, LAK (the meta-GGA of Lebeda, Aschebrock and Kümmel), HSE06 and r²SCAN with spin–orbit coupling, all from that structure and any moments, with no further search. Spin–orbit coupling is left out unless it's named. The interpolated bands were cut into sheets at a row of energies, for a thermal mean at 295 K, and Chambers's formula was summed over the electrons' semiclassical orbits on them, without magnetic breakdown. Except in any section on phonons, the scattering isn't calculated. Every state is assumed to have either the same mean free path λ or the same relaxation time, whose size then cancels from the weak-field Hall coefficient. In HSE06 the sheets are the program's coarser ones, since the run with the usual ones failed. The Hall tensors for assumed scattering in HSE06, at 295 K, and any bands' parts of them, come instead from further runs, in which our own code summed the weak-field limit of Chambers's formula over the sheets' triangles, with no orbits. Those sheets were cut at the usual accuracy, though in HSE06 without the program's optional refinement.", "definitions": "The Hall tensor R is that of E = (R B) × J, and is negative for electrons. Its mean is a third of its trace. The Hall density is 1/|eR|, from that mean, and counts the carriers only for a single round pocket. ρλ is the resistivity times an equal path, and its mean is that of the mean conductivity. The Hall mobility is the size of the mean R over the mean resistivity, so in an anisotropic metal it mixes directions. It's left out where the anisotropy is extreme, or puts it above the mobility for every choice of axes. The ballistic conductance is per area of the named plane. x lies along a, y in the plane of a and b, and z at right angles to both.", "tests": "Our tests, as shares of a Hall tensor's largest component (or of 0.5e-10 m³/C, if that is more), for assumed scattering: in the main method, finer meshes and sheets moved about 4,000 metals' tensors at 0 K by a median 0.3%, about one in 100 by over 10%, and the worst by 56%. Our own sum over the triangles stands in for the orbits where the usual sheets failed, where ρλ differs over tenfold between directions, or where the tensors at 0 and 295 K lie very far apart. In PBEsol, VASP with BoltzTraP2 repeated 131 cells of up to 8 atoms within a median 2.5% for equal paths and 5% for equal times, though a tenth were over about 20% off, and the worst 73%. The finer settings moved the mean transverse magnetoresistance at 100 T nm by a median 0.3% of itself and up to 20%, where it's over 0.001%. HSE06's k-mesh is twice as coarse as the others', and neither it nor the phonons' meshes were tested.", "lab_check": "Our Hall coefficients missed their lab check, which was fixed beforehand for equal paths. In 15 nonmagnetic compounds at room temperature, two of them silicides and none an aluminide, the main method's differed from the measured ones by a median 59%, with one sign wrong, and 5 of 14 elements' signs were wrong too. For equal times the compounds' differed by 57%, with no sign wrong. With the phonons' own scattering they differed by 39%, with no sign wrong, in the 14 that gave a value. Most of the measurements are of films or were read off figures, and three doubtful ones were left out. Other studies of three of our worst misses, which we looked for only afterwards, differ from those used by up to tenfold and lie nearer to ours, so these figures may overstate our errors up to twofold.", "series": ["Crystals in Fm-3m with 2 Ni, 1 Sn and 1 X in the primitive cell: Hall coefficients"], "doubts": ["Some of these results are doubtful; see the notes after them."], "with_the_phonons'_scattering": {"method": "The linearised Boltzmann equation was solved at 295 K, at each functional's own 0 K lattice and without spin–orbit coupling, with harmonic phonons and their couplings from density-functional perturbation theory. It leaves out thermal expansion, anharmonicity, defects and all other scattering. The mean free path is ρλ over the resistivity, averaged over three axes.", "by_method": {"r²SCAN": {"Hall_coefficient_1e-10_m3_C": 0.402, "resistivity_uohm_cm": 8.48, "mean_free_path_nm": 9.68, "Hall_mobility_cm2_V_s": 4.7, "cell_lengths_A": [6.11, 6.11, 6.11]}, "PBEsol": {"Hall_coefficient_1e-10_m3_C": 0.424, "resistivity_uohm_cm": 8.12, "mean_free_path_nm": 10.0, "Hall_mobility_cm2_V_s": 5.2, "cell_lengths_A": [6.092, 6.092, 6.092]}, "RPBE": {"Hall_coefficient_1e-10_m3_C": 0.41, "resistivity_uohm_cm": 9.72, "mean_free_path_nm": 8.75, "Hall_mobility_cm2_V_s": 4.2, "cell_lengths_A": [6.243, 6.243, 6.243]}}, "the_resistivity's_lab_check": "This method missed its lab check. At room temperature the main method differed from the measured phonon-limited resistivities of 10 compounds by a factor of 1.6 on average (7 too low). Studies of one compound can differ by 70%. It differed from 16 less certain values, most of which include defects' resistance, by a factor of 1.9 on average (15 too low)."}, "Hall_coefficient_at_295_K_for_assumed_scattering_1e-10_m3_C": {"r²SCAN": {"equal_mean_free_paths": 0.631, "equal_relaxation_times": 0.352}, "PBEsol": {"equal_mean_free_paths": 0.607, "equal_relaxation_times": 0.335}, "LAK": {"equal_mean_free_paths": 0.669, "equal_relaxation_times": 0.376}, "HSE06": {"equal_mean_free_paths": 0.629, "equal_relaxation_times": 0.41}, "r²SCAN with spin–orbit coupling": {"equal_mean_free_paths": 0.63, "equal_relaxation_times": 0.446}}, "its_mean_for_equal_paths": {"sign": "All 5 methods with a value have it positive, though they share that assumption.", "range_across_methods_1e-10_m3_C": 0.062, "as_percent_of_their_mean_size": 9.8}, "from_that_mean": {"r²SCAN": {"sign": "as of holes", "Hall_density_1e22_per_cm3": 9.89, "Hall_density_per_atom": 1.41, "Hall_mobility_for_each_nm_of_path_cm2_V_s": 0.769}, "PBEsol": {"sign": "as of holes", "Hall_density_1e22_per_cm3": 10.3, "Hall_density_per_atom": 1.47, "Hall_mobility_for_each_nm_of_path_cm2_V_s": 0.743}, "LAK": {"sign": "as of holes", "Hall_density_1e22_per_cm3": 9.33, "Hall_density_per_atom": 1.33, "Hall_mobility_for_each_nm_of_path_cm2_V_s": 0.811}, "HSE06": {"sign": "as of holes", "Hall_density_1e22_per_cm3": 9.93, "Hall_density_per_atom": 1.42, "Hall_mobility_for_each_nm_of_path_cm2_V_s": 0.767}, "r²SCAN with spin–orbit coupling": {"sign": "as of holes", "Hall_density_1e22_per_cm3": 9.9, "Hall_density_per_atom": 1.41, "Hall_mobility_for_each_nm_of_path_cm2_V_s": 0.766}}, "by_band_in_r²SCAN_for_equal_paths": {"about": "The bands near the Fermi level, upwards in energy, but for those with next to no part. Two that a screw axis sticks together on a face of the zone count as one.", "bands": [{"percent_of_the_conductivity": 11.6, "part_of_the_mean_Hall_coefficient_1e-10_m3_C": 0.361}, {"percent_of_the_conductivity": 47.1, "part_of_the_mean_Hall_coefficient_1e-10_m3_C": 0.496}, {"percent_of_the_conductivity": 41.2, "part_of_the_mean_Hall_coefficient_1e-10_m3_C": -0.227}]}, "magnetoresistance": {"about": "The rise of the resistivity in a field, in % and to no finer than 0.001, for equal paths. It depends only on the field times the path. A mean is over fields and currents along x, y and z. These values have no lab check.", "transverse_mean": {"r²SCAN": {"100 T nm": 0.77, "1000 T nm": 19.0}, "PBEsol": {"100 T nm": 0.78, "1000 T nm": 19.0}, "LAK": {"100 T nm": 0.79, "1000 T nm": 18.0}, "HSE06": {"100 T nm": 0.87, "1000 T nm": 18.0}, "r²SCAN with spin–orbit coupling": {"100 T nm": 0.67, "1000 T nm": 18.0}}, "longitudinal_mean": {"r²SCAN": {"100 T nm": 0.15, "1000 T nm": 6.2}, "PBEsol": {"100 T nm": 0.16, "1000 T nm": 6.3}, "LAK": {"100 T nm": 0.15, "1000 T nm": 5.9}, "HSE06": {"100 T nm": 0.14, "1000 T nm": 6.4}, "r²SCAN with spin–orbit coupling": {"100 T nm": 0.15, "1000 T nm": 6.2}}}, "Fermi_surface": {"r²SCAN": {"rho_lambda_1e-16_ohm_m2": 8.21, "mean_speed_1e5_m_s": 7.15, "ballistic_conductance_1e15_S_m2": {"(001)": 0.903, "(110)": 0.912, "(111)": 0.933}}, "PBEsol": {"rho_lambda_1e-16_ohm_m2": 8.17, "mean_speed_1e5_m_s": 6.95, "ballistic_conductance_1e15_S_m2": {"(001)": 0.911, "(110)": 0.916, "(111)": 0.935}}, "LAK": {"rho_lambda_1e-16_ohm_m2": 8.24, "mean_speed_1e5_m_s": 6.99, "ballistic_conductance_1e15_S_m2": {"(001)": 0.892, "(110)": 0.909, "(111)": 0.934}}, "HSE06": {"rho_lambda_1e-16_ohm_m2": 8.19, "mean_speed_1e5_m_s": 9.74, "ballistic_conductance_1e15_S_m2": {"(001)": 0.906, "(110)": 0.91, "(111)": 0.935}}, "r²SCAN with spin–orbit coupling": {"rho_lambda_1e-16_ohm_m2": 8.24, "mean_speed_1e5_m_s": 7.09, "ballistic_conductance_1e15_S_m2": {"(001)": 0.899, "(110)": 0.909, "(111)": 0.93}}}, "at_0_K": {"Hall_coefficient_1e-10_m3_C": {"r²SCAN": {"equal_mean_free_paths": 0.63, "equal_relaxation_times": 0.349}}, "largest_change_of_a_component_with_finer_meshes_and_sheets_in_r²SCAN": {"equal_mean_free_paths": {"1e-10_m3_C": 0.001, "percent_of_the_largest_component": 0.1}, "equal_relaxation_times": {"1e-10_m3_C": 0.0, "percent_of_the_largest_component": 0.1}}}, "copper_calculated_likewise": {"Hall_coefficient_at_295_K_1e-10_m3_C": {"with_the_phonons'_scattering": {"r²SCAN": -0.399, "PBEsol": -0.389, "RPBE": -0.477}, "equal_mean_free_paths": {"r²SCAN": -0.357, "PBEsol": -0.358, "LAK": -0.35, "HSE06": -0.375}, "equal_relaxation_times": {"r²SCAN": -0.452, "PBEsol": -0.453, "LAK": -0.444, "HSE06": -0.472}}, "transverse_magnetoresistance_at_100_T_nm_percent": {"r²SCAN": 0.027, "PBEsol": 0.027, "LAK": 0.027, "HSE06": 0.028}}, "structure_in_r²SCAN": {"conventional_cell": {"lengths_A": [6.11, 6.11, 6.11], "angles_deg": [90.0, 90.0, 90.0]}, "primitive_vectors_A": [[0.0, 3.055, 3.055], [3.055, 0.0, 3.055], [3.055, 3.055, 0.0]], "fractional_sites": [["Mg", 0.0, 0.0, 0.0], ["Ni", 0.25, 0.25, 0.25], ["Ni", 0.75, 0.75, 0.75], ["Sn", 0.5, 0.5, 0.5]]}, "notes_on_the_results": {"doubts": ["In HSE06 the program warned of a possible lower state, with a gap or unpaired spins, though true metals can get that warning too. None was searched for."]}, "run_times": ["r²SCAN relaxation of the crystal, with a search for lower electronic states, in our DFT code (4 atoms): 48 s on 32 vCPUs (Intel Xeon).", "r²SCAN Fermi sheets at 295 K, with their orbits in a magnetic field, in our DFT code (4 atoms): 124 s on 16 vCPUs (AMD EPYC).", "r²SCAN Fermi sheets at 0 K, with their orbits in a magnetic field, in our DFT code, 2 runs (4 atoms): 20 to 23 s each on 16 vCPUs (AMD EPYC, Intel Xeon).", "PBEsol Fermi sheets at 295 K, with their orbits in a magnetic field, in our DFT code (4 atoms): 87 s on 16 vCPUs (AMD EPYC).", "LAK Fermi sheets at 295 K, with their orbits in a magnetic field, in our DFT code (4 atoms): 67 s on 16 vCPUs (AMD EPYC).", "HSE06 Fermi sheets at 295 K, with their orbits in a magnetic field, in our DFT code, in which at least one calculation stopped for want of memory: 61 s on 16 vCPUs (AMD EPYC).", "HSE06 Fermi sheets at 295 K, with their orbits in a magnetic field, in our DFT code (4 atoms): 53 s on 16 vCPUs (Intel Xeon).", "r²SCAN with spin–orbit coupling Fermi sheets at 295 K, with their orbits in a magnetic field, in our DFT code (4 atoms): 109 s on 16 vCPUs (Intel Xeon).", "r²SCAN phonons and their Hall coefficient, in our DFT code (4 atoms): 743 s on 32 vCPUs (Intel Xeon).", "PBEsol relaxation of the crystal, with a search for lower electronic states, in our DFT code (4 atoms): 36 s on 32 vCPUs (Intel Xeon).", "PBEsol phonons and their Hall coefficient, in our DFT code (4 atoms): 398 s on 32 vCPUs (AMD EPYC).", "RPBE relaxation of the crystal, with a search for lower electronic states, in our DFT code (4 atoms): 56 s on 32 vCPUs (Intel Xeon).", "RPBE phonons and their Hall coefficient, in our DFT code (4 atoms): 330 s on 32 vCPUs (AMD EPYC).", "HSE06 Fermi sheets at 295 K, for the sum over their triangles, in our DFT code (4 atoms): 16 s on 16 vCPUs (AMD EPYC)."]}